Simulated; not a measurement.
{"formula": "La2MgIrO6", "space_group": "P2_1/c", "property": "infrared spectrum", "method": {"name": "PBEsol+U (U = 2.5 eV on Ir), from the harmonic vibrations at Γ and the Born charges", "program": "dft", "known_error": "In our tests of r²SCAN on 200 measured infrared and Raman lines of 41 crystals, half of the frequencies were within 1.6% and nine in ten within 7%, soft ones worst, but no intensity was compared with a measurement; none of those tests was on a magnet or was in PBEsol+U."}, "notes": ["By symmetry, the optical modes are 12Ag + 12Bg, seen in Raman spectra alone; and 17Au + 16Bu, seen in infrared spectra alone.", "Only a few kinds of bond are examined in naming a mode's motion, so it may also stretch others.", "The magnetic order has less symmetry than the atoms, and the modes are averaged over its domains, so any splitting that it causes is left out.", "The lines are at their harmonic, transverse frequencies. Stability away from Γ wasn't calculated. Intensities are areas, averaged over directions and for a mole of the formula as it's written. A relative one has the largest as 100, and is null where symmetry forbids the line. Brackets give the direction of the field that is absorbed. Only the main shares of the kinetic energy are given.", "The remaining notes are on the crystal's structure and ground state.", "The ground state's band edges weren't searched for again with spin–orbit coupling, so its gap with that may be too wide. The ground state's two gaps alone don't show whether spin–orbit coupling has inverted the bands.", "The magnetic orders were compared without spin–orbit coupling, which is strong on Ir, and can change which is lowest.", "r²SCAN can choose the wrong magnetic order, or give one to a crystal that really has none."], "caution": "Some of these results are doubtful; see the notes after them.", "structure": {"cell": {"a": 5.542, "b": 5.593, "c": 9.712, "beta": 124.29}, "sites": [["La", "4e", 0.2428, 0.0428, 0.7489], ["Mg", "2a", 0, 0, 0], ["Ir", "2d", 0.5, 0, 0.5], ["O", "4e", 0.1703, 0.2054, 0.4574], ["O", "4e", 0.2524, 0.7126, 0.4561], ["O", "4e", 0.3283, 0.0177, 0.2492]], "relaxed_in": "r²SCAN", "starting_structure": "a calculated one from the Materials Project"}, "values": {"infrared_active_lines": 33, "strongest_line_cm-1": 387, "its_intensity_km_per_mol": 942, "total_intensity_km_per_mol": 8313, "highest_polar_longitudinal_frequency_cm-1": 667, "lines": [{"frequency_cm-1": 79, "symmetry": "Au (∥ b)", "relative_intensity": 0, "raman_active": false, "kinetic_energy": "La 77%"}, {"frequency_cm-1": 80, "symmetry": "Ag", "relative_intensity": null, "raman_active": true, "kinetic_energy": "La 91%"}, {"frequency_cm-1": 92, "symmetry": "Bg", "relative_intensity": null, "raman_active": true, "kinetic_energy": "La 96%"}, {"frequency_cm-1": 118, "symmetry": "Au (∥ b)", "relative_intensity": 8, "raman_active": false, "kinetic_energy": "La 63%, Ir 30%"}, {"frequency_cm-1": 119, "symmetry": "Bu (⊥ b)", "relative_intensity": 4, "raman_active": false, "kinetic_energy": "Ir 56%, La 31%"}, {"frequency_cm-1": 124, "symmetry": "Ag", "relative_intensity": null, "raman_active": true, "kinetic_energy": "La 74%, O 26%"}, {"frequency_cm-1": 131, "symmetry": "Ag", "relative_intensity": null, "raman_active": true, "kinetic_energy": "La 85%"}, {"frequency_cm-1": 132, "symmetry": "Au (∥ b)", "relative_intensity": 10, "raman_active": false, "kinetic_energy": "Ir 49%, La 36%"}, {"frequency_cm-1": 132, "symmetry": "Bu (⊥ b)", "relative_intensity": 34, "raman_active": false, "kinetic_energy": "La 52%, Ir 35%"}, {"frequency_cm-1": 140, "symmetry": "Bu (⊥ b)", "relative_intensity": 12, "raman_active": false, "kinetic_energy": "La 53%, Ir 32%"}, {"frequency_cm-1": 143, "symmetry": "Bu (⊥ b)", "relative_intensity": 41, "raman_active": false, "kinetic_energy": "La 56%, Ir 27%"}, {"frequency_cm-1": 147, "symmetry": "Au (∥ b)", "relative_intensity": 20, "raman_active": false, "kinetic_energy": "La 51%, Ir 36%"}, {"frequency_cm-1": 147, "symmetry": "Bg", "relative_intensity": null, "raman_active": true, "kinetic_energy": "La 85%, O 15%"}, {"frequency_cm-1": 151, "symmetry": "Bg", "relative_intensity": null, "raman_active": true, "kinetic_energy": "La 69%, O 31%"}, {"frequency_cm-1": 163, "symmetry": "Bg", "relative_intensity": null, "raman_active": true, "kinetic_energy": "O 70%, La 30%"}, {"frequency_cm-1": 170, "symmetry": "Au (∥ b)", "relative_intensity": 0, "raman_active": false, "kinetic_energy": "Ir 76%"}, {"frequency_cm-1": 188, "symmetry": "Ag", "relative_intensity": null, "raman_active": true, "kinetic_energy": "O 62%, La 38%"}, {"frequency_cm-1": 202, "symmetry": "Bg", "relative_intensity": null, "raman_active": true, "kinetic_energy": "O 99%"}, {"frequency_cm-1": 225, "symmetry": "Ag", "relative_intensity": null, "raman_active": true, "kinetic_energy": "O 94%"}, {"frequency_cm-1": 252, "symmetry": "Ag", "relative_intensity": null, "raman_active": true, "kinetic_energy": "O 97%"}, {"frequency_cm-1": 270, "symmetry": "Au (∥ b)", "relative_intensity": 1, "raman_active": false, "kinetic_energy": "O 85%"}, {"frequency_cm-1": 277, "symmetry": "Au (∥ b)", "relative_intensity": 2, "raman_active": false, "kinetic_energy": "O 87%"}, {"frequency_cm-1": 282, "symmetry": "Bu (⊥ b)", "relative_intensity": 5, "raman_active": false, "kinetic_energy": "O 78%"}, {"frequency_cm-1": 284, "symmetry": "Bu (⊥ b)", "relative_intensity": 51, "raman_active": false, "kinetic_energy": "O 84%"}, {"frequency_cm-1": 288, "symmetry": "Bg", "relative_intensity": null, "raman_active": true, "kinetic_energy": "O 98%"}, {"frequency_cm-1": 304, "symmetry": "Ag", "relative_intensity": null, "raman_active": true, "kinetic_energy": "O 98%"}, {"frequency_cm-1": 305, "symmetry": "Au (∥ b)", "relative_intensity": 2, "raman_active": false, "kinetic_energy": "Mg 50%, O 49%"}, {"frequency_cm-1": 309, "symmetry": "Bu (⊥ b)", "relative_intensity": 12, "raman_active": false, "kinetic_energy": "O 67%, Mg 19%"}, {"frequency_cm-1": 314, "symmetry": "Au (∥ b)", "relative_intensity": 73, "raman_active": false, "kinetic_energy": "O 73%, Ir 19%"}, {"frequency_cm-1": 320, "symmetry": "Bg", "relative_intensity": null, "raman_active": true, "kinetic_energy": "O 87%"}, {"frequency_cm-1": 327, "symmetry": "Au (∥ b)", "relative_intensity": 2, "raman_active": false, "kinetic_energy": "O 50%, Mg 39%"}, {"frequency_cm-1": 334, "symmetry": "Bu (⊥ b)", "relative_intensity": 17, "raman_active": false, "kinetic_energy": "Mg 65%, O 28%"}, {"frequency_cm-1": 342, "symmetry": "Bu (⊥ b)", "relative_intensity": 15, "raman_active": false, "kinetic_energy": "Mg 60%, O 30%"}, {"frequency_cm-1": 353, "symmetry": "Ag", "relative_intensity": null, "raman_active": true, "kinetic_energy": "O 100%"}, {"frequency_cm-1": 354, "symmetry": "Bg", "relative_intensity": null, "raman_active": true, "kinetic_energy": "O 97%"}, {"frequency_cm-1": 356, "symmetry": "Au (∥ b)", "relative_intensity": 70, "raman_active": false, "kinetic_energy": "Mg 60%, O 40%"}, {"frequency_cm-1": 371, "symmetry": "Au (∥ b)", "relative_intensity": 3, "raman_active": false, "kinetic_energy": "Mg 48%, O 47%", "motion": "stretches Mg–O"}, {"frequency_cm-1": 378, "symmetry": "Bu (⊥ b)", "relative_intensity": 13, "raman_active": false, "kinetic_energy": "Mg 73%, O 18%", "motion": "stretches Mg–O"}, {"frequency_cm-1": 380, "symmetry": "Bu (⊥ b)", "relative_intensity": 87, "raman_active": false, "kinetic_energy": "O 74%, Mg 19%"}, {"frequency_cm-1": 387, "symmetry": "Bu (⊥ b)", "relative_intensity": 100, "raman_active": false, "kinetic_energy": "O 69%, Mg 26%"}, {"frequency_cm-1": 393, "symmetry": "Au (∥ b)", "relative_intensity": 2, "raman_active": false, "kinetic_energy": "O 66%, Mg 28%"}, {"frequency_cm-1": 393, "symmetry": "Ag", "relative_intensity": null, "raman_active": true, "kinetic_energy": "O 100%"}, {"frequency_cm-1": 422, "symmetry": "Bu (⊥ b)", "relative_intensity": 0, "raman_active": false, "kinetic_energy": "O 99%"}, {"frequency_cm-1": 449, "symmetry": "Au (∥ b)", "relative_intensity": 9, "raman_active": false, "kinetic_energy": "O 67%, Mg 32%", "motion": "stretches Mg–O"}, {"frequency_cm-1": 455, "symmetry": "Bg", "relative_intensity": null, "raman_active": true, "kinetic_energy": "O 100%"}, {"frequency_cm-1": 561, "symmetry": "Bu (⊥ b)", "relative_intensity": 86, "raman_active": false, "kinetic_energy": "O 89%", "motion": "stretches Ir–O and Mg–O"}, {"frequency_cm-1": 573, "symmetry": "Ag", "relative_intensity": null, "raman_active": true, "kinetic_energy": "O 100%", "motion": "stretches Ir–O"}, {"frequency_cm-1": 573, "symmetry": "Au (∥ b)", "relative_intensity": 43, "raman_active": false, "kinetic_energy": "O 91%", "motion": "stretches Ir–O and Mg–O"}, {"frequency_cm-1": 578, "symmetry": "Bu (⊥ b)", "relative_intensity": 2, "raman_active": false, "kinetic_energy": "O 91%", "motion": "stretches Ir–O and Mg–O"}, {"frequency_cm-1": 581, "symmetry": "Bg", "relative_intensity": null, "raman_active": true, "kinetic_energy": "O 100%", "motion": "stretches Ir–O"}, {"frequency_cm-1": 582, "symmetry": "Au (∥ b)", "relative_intensity": 66, "raman_active": false, "kinetic_energy": "O 91%", "motion": "stretches Ir–O and Mg–O"}, {"frequency_cm-1": 591, "symmetry": "Ag", "relative_intensity": null, "raman_active": true, "kinetic_energy": "O 100%", "motion": "stretches Ir–O"}, {"frequency_cm-1": 596, "symmetry": "Bu (⊥ b)", "relative_intensity": 91, "raman_active": false, "kinetic_energy": "O 92%", "motion": "stretches Ir–O and Mg–O"}, {"frequency_cm-1": 602, "symmetry": "Au (∥ b)", "relative_intensity": 2, "raman_active": false, "kinetic_energy": "O 92%", "motion": "stretches Ir–O"}, {"frequency_cm-1": 620, "symmetry": "Bg", "relative_intensity": null, "raman_active": true, "kinetic_energy": "O 99%", "motion": "stretches Ir–O"}, {"frequency_cm-1": 685, "symmetry": "Bg", "relative_intensity": null, "raman_active": true, "kinetic_energy": "O 100%", "motion": "stretches Ir–O"}, {"frequency_cm-1": 692, "symmetry": "Ag", "relative_intensity": null, "raman_active": true, "kinetic_energy": "O 100%", "motion": "stretches Ir–O"}]}, "ground_state": {"method": "r²SCAN", "program": "dft", "energy_above_hull_meV_per_atom": 0, "magnetic_order": "antiferromagnetic"}, "notes_on_the_results": {"notes": ["In r²SCAN the gap is under 0.3 eV, so the crystal was relaxed again in PBEsol+U, with a U of 2.5 eV on Ir. These results are for that crystal, and the structure that is given is the one from which it began. The new cell is 1.3% smaller, and its gap on the k-mesh is 0.56 eV.", "The second strongest line, at 596 cm⁻¹, is 91% as strong as the strongest, so a small error could make them change places.", "The Born charges, as means over directions and each element's atoms, are 4.36 for La, 2.54 for Mg, 2.99 for Ir and −2.37 for O. A line's dipole needn't follow from the mean Born charges, since their principal values run from 1.78 to 3.96 for Ir and from −3.37 to −1.65 for O.", "Spin–orbit coupling may invert the bands, and these values, which leave it out, could then be far off.", "The remaining notes are on the crystal's structure and ground state.", "Without a U, the gap in r²SCAN of a compound with moments on an open d shell can be several times too narrow.", "Spin–orbit coupling takes the ground state's largest spin moment from 0.44 to 0.27 μB."]}, "run_times": {"this_property": ["PBEsol+U single point, 4 runs (40 atoms, spin-polarised): from 14 s (16 k-points) to 95 s (128 k-points) on 16 vCPUs (AMD EPYC), summing to 3.0 min.", "PBEsol+U search for the lowest filling of the orbitals (40 atoms, 8 k-points, spin-polarised, light settings): 6.2 min on 4 vCPUs (AMD EPYC).", "PBEsol+U relaxation (40 atoms, 36 k-points, spin-polarised, 8 steps): 80 s on 16 vCPUs (AMD EPYC).", "PBEsol+U single point with band energies, 2 runs (40 atoms, 90 k-points, spin-polarised): 92 s (bands at 59 k-points) and 2.9 min (bands at 174 k-points) on 16 vCPUs (AMD EPYC).", "PBEsol+U DFPT Γ-point phonons, permittivity and Born charges with their ground state (40 atoms, 90 k-points, 144-point k-mesh for the field's response in a reduced basis, spin-polarised): 10 h on 32 vCPUs (Intel Xeon).", "Together these used 322 vCPU-hours."]}}